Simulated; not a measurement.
{"formula": "Tl2HfSe3", "space_group": "P2_1/m", "property": "point defect", "of": {"defect": "Nb on Hf's site"}, "method": {"name": "DD-RSH-CAM supercell at one k-point, with the atoms held where r²SCAN+rVV10 left them after a search in PBEsol, and corrected for its size", "program": "VASP 6.6.1, with our DFT code for the band gap and the permittivities, our DFT code for the step to the valence-band top, and pydefect 0.10.1 for the correction", "known_error": "Seventeen donors' levels were 0.19 eV from measured ones on average, but the six deeper than 0.1 eV were 0.4 off and the worst 1.7. Any check of this hybrid's levels against measurement, here or in the notes, used r²SCAN's step from the supercell's highest filled level to the valence-band top. None was repeated with the hybrid's own step, which is used here. That step is calculated in our DFT code, and is taken to be the same in VASP."}, "notes": ["Charges from +1 to −3 were calculated, in a supercell of 48 atoms whose images lie 11.3 Å apart. There, at one mean-value k-point, away from Γ, VASP relaxed 22 defect structures with PBEsol, and then, with r²SCAN+rVV10, the best at each charge that the defect held. A relaxation stops, often at its first step in the second functional, once it is predicted to gain under 4 meV more in the first or 8 meV in the second, and that gain is counted. One that runs out of steps may have up to 50 meV left. The size correction (after Kumagai and Oba) uses a static permittivity of 21 to 29 by axis.", "Each charge's spin was chosen at a k-point that splits degenerate levels, and in PBEsol unless another came close there, so a higher one may be the true one. Only the nearest neighbours are listed, so longer bonds may be left out.", "The remaining notes are on the crystal's structure and ground state.", "Without spin–orbit coupling, a narrow gap in r²SCAN+rVV10 of a compound of Sb, Te, Hg or Tl can be too wide as well as too narrow.", "With spin–orbit coupling a gap in r²SCAN+rVV10 is usually too narrow, so it needn't be nearer the real one than the gap without."], "caution": "Some of these results are doubtful; see the notes after them.", "values": {"host_band_gap_eV": 1.09, "stable_charges": [1, 0, -1, -2], "transition_levels": [{"charges": "+1/0", "above_valence_band_eV": 0.1, "below_conduction_band_eV": 0.99}, {"charges": "0/-1", "above_valence_band_eV": 0.61, "below_conduction_band_eV": 0.47}, {"charges": "-1/-2", "above_valence_band_eV": 1.06, "below_conduction_band_eV": 0.03}]}, "structure": {"cell": {"a": 8.146, "b": 3.882, "c": 10.623, "beta": 97.39}, "sites": [["Tl", "2e", 0.0639, 0.25, 0.1587], ["Tl", "2e", 0.7504, 0.25, 0.5038], ["Hf", "2e", 0.4101, 0.25, 0.8345], ["Se", "2e", 0.1307, 0.25, 0.69], ["Se", "2e", 0.4526, 0.25, 0.2891], ["Se", "2e", 0.6913, 0.25, 0.0139]], "relaxed_in": "r²SCAN+rVV10", "starting_structure": "a measured one from the Crystallography Open Database"}, "ground_state": {"method": "r²SCAN+rVV10", "program": "our DFT code", "energy_above_hull_meV_per_atom": 0, "magnetic_order": "none"}, "notes_on_the_results": {"notes": ["VASP then ran DD-RSH-CAM on five of the defect's structures and on the perfect cell, with the atoms held. Those are the states that were stable in r²SCAN or might become so, with any other spin that lay lowest in PBEsol but that neither of the two could hold, and the hybrid hasn't tested any other charge. The valence-band top is the perfect cell's highest level, moved by DD-RSH-CAM's own step from its k-point to the true top, and the gap of 1.1 eV is DD-RSH-CAM's by our DFT code. These values leave out spin–orbit coupling, which narrows the ground state's gap by 0.13 eV. The step from the perfect cell's highest filled level to the valence-band top is 0.40 eV, by two DD-RSH-CAM runs in our DFT code on r²SCAN+rVV10's structures: the perfect supercell at its one k-point, and the crystal's own cell on a k-mesh. Having only one k-point shifts that level, usually downwards through the exact exchange, and counting the step from it cancels that error. DD-RSH-CAM's share of exact exchange falls from 100% at short range to 11% at long range, which is the inverse of the crystal's electronic permittivity, and is half way between at 0.4 Å. Where a band edge is made of d levels whose shell isn't full, DD-RSH-CAM's gap can be far too wide: by 1 to 3 eV in the monoxides from MnO to NiO (Liu et al., 2020, J. Phys.: Condens. Matter 32, 015502). In our tests it is 0.7 eV too wide in TiO₂, whose shell is empty, and in LiCoO₂, whose cobalt has no moment, it is 6.5 eV where HSE06 gives 4.2.", "As the Fermi level rises through the gap, the defect's charge goes from +1 to 0, then −1, then −2. (+1/0) lies 0.10 eV above the valence-band top and 0.99 eV below the conduction-band bottom. (0/−1) lies 0.61 eV above the valence-band top and 0.47 eV below the conduction-band bottom. (−1/−2) lies 1.06 eV above the valence-band top and 0.03 eV below the conduction-band bottom.", "Counting from the valence-band top, the study from r²SCAN+rVV10's energies, in HSE06's gap of 1.0 eV, has (+1/0) at 0.19 eV; (0/−1) at 0.64 eV; (−1/−2) at 0.96 eV. That puts (+1/0) 0.84 eV, (0/−1) 0.38 eV and (−1/−2) 0.07 eV below HSE06's conduction-band bottom.", "At a charge of +1, it has 6 Se at 2.44 to 2.83 Å, where Hf had 6 Se at 2.58 to 2.78 Å. At a charge of 0, with one unpaired electron and 84% of the atoms' spin on one Nb, it has 6 Se at 2.47 to 2.83 Å, where Hf had 6 Se at 2.58 to 2.78 Å. At a charge of −1, with two unpaired electrons and 90% of the atoms' spin on one Nb, it has 6 Se at 2.62 to 2.78 Å, where Hf had 6 Se at 2.58 to 2.78 Å. At a charge of −2, with three unpaired electrons and 87% of the atoms' spin on one Nb, it has 6 Se at 2.73 to 2.80 Å, where Hf had 6 Se at 2.58 to 2.78 Å.", "Where Nb has a partly filled d or f shell, its levels are less sure, since its structures and spins come from semilocal functionals, and a hybrid too can misplace such a shell. That near the conduction-band bottom, and at so high a charge, (−1/−2) may not lie in the gap at all, given the error of the correction for the cell's size.", "The level (+1/0) lies so near the valence-band top that the charge +1 may not be stable."]}, "run_times": {"this_property": ["Our DFT code, r²SCAN DFPT permittivity and Born charges with their ground state (12 atoms, 120 k-points, further k-points of its own for the field's response): 9 s on one H100 GPU.", "Our DFT code, RPA@r²SCAN dielectric matrix at one q-point with its ground state (12 atoms, 2 k-points, 1,390 empty bands, 150 eV screening cutoff): 62 s on 16 vCPUs (Intel Xeon).", "Our DFT code, DD-RSH-CAM single point (12 atoms, 48 k-points): 7.3 min on 16 vCPUs (Intel Xeon).", "Our DFT code, DD-RSH-CAM's screened stand-in single point with band energies (12 atoms, 48 k-points, bands at 1 k-point): 8.4 min on 16 vCPUs (Intel Xeon).", "Our DFT code, r²SCAN single point, 2 runs (12 atoms): 16 s (30 k-points) and 35 s (120 k-points) on 4 vCPUs (AMD EPYC).", "Our DFT code, r²SCAN single point with band energies (12 atoms, 72 k-points, bands at 137 k-points): 18 s on 16 vCPUs (AMD EPYC).", "Our DFT code, r²SCAN single point with band energies (12 atoms, 72 k-points, bands at 28 k-points): 30 s on 4 vCPUs (AMD EPYC).", "Our DFT code, HSE06 single point with band energies (12 atoms, 48 k-points, bands at 1 k-point): 3.3 min on 16 vCPUs (AMD EPYC).", "Our DFT code, r²SCAN single point with band energies (12 atoms, 70 k-points, bands at 4 k-points): 19 s on 4 vCPUs (AMD EPYC).", "Our DFT code, r²SCAN DFPT Γ-point phonons, permittivity and Born charges with their ground state (12 atoms, 72 k-points, 270-point k-mesh for the density and further k-points of its own for the field's response): 11 s on one H100 GPU.", "pydefect, finite-size charge corrections, 28 runs: 2 s each on 4 vCPUs (AMD EPYC), summing to 56 s.", "Our DFT code, DD-RSH-CAM single point of the perfect supercell for the step to the valence-band top (48 atoms, 1 k-point): 22 s on 16 vCPUs (Intel Xeon).", "Our DFT code, DD-RSH-CAM single point with band edges for the step to the valence-band top (12 atoms, 63 k-points): 28 s on 16 vCPUs (Intel Xeon).", "Its runs, timed or not, include those on the perfect crystal, and the semilocal search for the defect's structures."]}}